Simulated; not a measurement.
{"formula": "Na2PdH4", "space_group": "I4/mmm", "property": "lattice thermal conductivity", "of": {"temperature_K": 600}, "method": {"name": "the phonons' Boltzmann equation with three-phonon, four-phonon and isotope scattering, and wave-like tunnelling between branches, on forces from r²SCAN", "program": "The DFT code, phono3py 4.13 and FourPhonon 1.3, with our own scripts for the force constants", "known_error": "In our tests near 300 K, some in PBEsol, crystals that were too anharmonic for this method or had imaginary modes came out at 0.3 to 4 times the measured value."}, "notes": ["The crystal is taken as perfectly ordered, and any mixing of its elements on one kind of site, as in a solid solution, would usually lower the conductivity, and greatly if their masses differ widely.", "Wavevectors q are in the reciprocal axes of the conventional cell.", "The remaining notes are on the crystal's structure and ground state.", "The gap in r²SCAN is typically 20 to 30% too narrow, by our tests."], "caution": "Some of these results are doubtful; see the notes after them.", "values": {"conductivity_W_per_m_K": null}, "structure": {"cell": {"a": 5.274, "c": 6.511}, "sites": [["Na", "4d", 0, 0.5, 0.25], ["Pd", "2a", 0, 0, 0], ["H", "8h", 0.22, 0.22, 0]], "relaxed_in": "r²SCAN", "starting_structure": "a calculated one from the Materials Project"}, "ground_state": {"method": "r²SCAN", "program": "dft", "energy_above_hull_meV_per_atom": 0, "magnetic_order": "none"}, "notes_on_the_results": {"notes": ["The conductivity isn't settled, since in displacements as large as thermal motion's at 600 K the cubic forces are 32.6% of the harmonic ones, and we trust force constants of the lattice at rest only up to 30%. The fitted force constants give no imaginary phonon.", "The calculation gives its phonons a mean width of 19.5% of their frequencies, counting none as over 100%, which is too wide for the method, whose limit is 8%. That width may be the method's error, since the crystal has stiff bonds, with phonons up to 1917 cm⁻¹, and where such bonds swing, as in a molecular ion, this method can overstate four-phonon scattering. Without four-phonon scattering, whose calculated rates are unsure once they are so high, the mean width would be 5.5%. The solution itself came to 2.16 W/(m K), as a mean over directions. That and the figures below may be far off, and count as no values. In our tests, crystals that were too anharmonic mostly came out at 0.4 to 0.9 times their measured conductivities, but CuI at 4 times. The force constants were fitted to the forces in 98 randomly displaced supercells, with Born charges found by perturbation theory with r²SCAN.", "By direction, the solution came to 2.57 W/(m K) in the plane of a and b, and 1.35 along c.", "The heat capacity is 2.49 MJ/(m³ K). In displacements as large as classical thermal motion's, the cubic forces are 33% of the harmonic ones. The strongest bonds set that figure, which says little of a loosely held atom. Over all the modes, most of which carry little heat, the phonons' widths are on average 19.5% of their frequencies, and would be 5.5% without four-phonon scattering. Four-phonon collisions make 24% of the scattering of those that carry the heat.", "Half of the heat is carried by phonons below 63 cm⁻¹, and nine tenths below 147, in a spectrum that reaches 1917 and whose widest gap runs from 882 to 1557. Half is carried by free paths of over 5.2 nm, in modes that hold 3.2% of the heat capacity. Half is carried by phonons that are faster than 2.3 km/s, and half by those that live longer than 2.3 ps. These medians follow whichever modes still carry the heat, so more scattering can raise them.", "By frequency, 24% of the heat is carried below 40 cm⁻¹, and from there, in steps of 20 cm⁻¹, the shares are 22, 22, 12, 3, 5, 5, 2 and 2%, with 3% above 200. By branch, counted from the lowest at each wavevector, the first 6 carry 21, 32, 29, 2, 3 and 4%, and the other 15 together 9%.", "These are the 8 modes with the largest shares of the heat on this mesh of 2,178 wavevectors, each with its number of equivalent wavevectors, its frequency, speed and lifetime, and their joint share: branch 3 at q = (1/11, 0, 0), ×4, 25 cm⁻¹, 4.2 km/s, 21 ps, 3.9%; branch 2 at q = (1/11, 0, 1/9), ×8, 21 cm⁻¹, 2.6 km/s, 21 ps, 2.5%; branch 3 at q = (1/11, 1/11, 0), ×4, 30 cm⁻¹, 3.6 km/s, 21 ps, 2.4%; branch 3 at q = (2/11, 1/11, 1/9), ×16, 52 cm⁻¹, 3.6 km/s, 3.6 ps, 1.2%; branch 3 at q = (2/11, 1/11, 0), ×8, 50 cm⁻¹, 3.7 km/s, 6.3 ps, 1.2%; branch 3 at q = (1/11, 0, 1/9), ×8, 30 cm⁻¹, 3.6 km/s, 4.6 ps, 1.1%; branch 1 at q = (1/11, 1/11, 1/9), ×8, 23 cm⁻¹, 2.5 km/s, 10 ps, 1.0%; branch 2 at q = (2/11, 1/11, 0), ×8, 31 cm⁻¹, 3.0 km/s, 8.2 ps, 1.0%. The modes nearest Γ also stand for the longer waves that the mesh misses, so their shares, and those of the lowest frequencies, depend on the mesh. The four-phonon rates are sampled at random, so the lifetime and share of a mode that is scattered mostly that way can be far off.", "It would be the same with one isotope of each element, and 1% lower by relaxation times, which treat every collision as resisting the flow. Tunnelling between modes gives 29% of it, or 0.63 W/(m K), which is left out of the shares of the heat above. Our own correction for the longest sound waves, which phono3py's mesh samples poorly, gives 5% of the conductivity. In grains of 100 nm, whose walls scatter every phonon, it is 2.00 W/(m K), or 93% as much. Of the heat in those grains, tunnelling aside, half is carried below 67 cm⁻¹ and nine tenths below 153, and the lowest three branches carry 80%. With the bulk crystal's tunnelling, the conductivity within such a grain is 2.37 W/(m K) along a, 2.37 along b and 1.25 along c. Tunnelling isn't calculated again for the mean values with one isotope of each element and in grains, but is held at 0.63 W/(m K). No value is given without four-phonon scattering, since it came out over three times as high or unphysical, as can happen where a mode has almost no three-phonon decay on the mesh.", "By the fitted force constants, the lowest optical mode at Γ is 144 cm⁻¹, moving the atoms mostly perpendicular to c, with 99% of its kinetic energy on Na; and the lowest mode of the waves that double the cell, at q = (1/2, 0, 1/2), is 51 cm⁻¹, moving the atoms mostly perpendicular to c, with 80% of its kinetic energy on Pd and 17% on Na.", "At 600 K its phonons are strongly damped. Heat then also shifts their frequencies, which is left out, and can change the value by a third or more. The widths and the four-phonon share may be too high, and the conductivity too low, since the crystal has stiff bonds, with phonons up to 1917 cm⁻¹, and where such bonds swing, as in a molecular ion, this method can overstate four-phonon scattering. Hydrogen's zero-point motion is large, and its effect on the force constants is left out. In our test, r²SCAN gave LiH 1.5 times its measured conductivity, and NaH 3 times a pressed pellet's.", "A separate calculation of its harmonic spectrum, by frozen waves, found no imaginary mode at its own wavevectors."]}, "run_times": {"this_property": ["Drawing of randomly displaced supercells: 1 s on 4 vCPUs (Intel Xeon).", "r²SCAN single point, 98 runs: from 8 s (21 atoms, 24 k-points) to 27 s (35 atoms, 12 k-points) on 4 vCPUs (AMD EPYC), summing to 24 min.", "r²SCAN single point, 4 runs: from 6 s (28 atoms, 32 k-points) to 16 s (35 atoms, 45 k-points) on 16 vCPUs (AMD EPYC), summing to 41 s.", "r²SCAN DFPT permittivity and Born charges with their ground state (7 atoms, 192 k-points, further k-points of its own for the field's response): 13 s on 4 vCPUs (AMD EPYC).", "phono3py and FourPhonon, phonon Boltzmann transport with three-phonon scattering and randomly sampled four-phonon processes, after a fit of force constants to given forces (7 atoms, 2,178 three-phonon q-points): 3.8 min on 16 vCPUs (AMD EPYC).", "Together these used 2.8 vCPU-hours."]}}